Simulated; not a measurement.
{"formula": "Pd2Pt2Au3", "space_group": "C2/m", "property": "relaxed structure and formation energy", "method": {"name": "r²SCAN", "program": "our DFT code", "known_error": "On alloys and other crystals with few anions or none in our tests, it missed measured formation enthalpies by 0.05 eV per atom and volumes by 1.5% on average. Its competing phases and elements may have used any of our builds. Put on one zero, their energies agreed within 0.13 meV per atom in nine of ten, but about one magnetic run in fifty ended in another state."}, "notes": ["A learned potential took the relaxation's first steps, and DFT finished it. No distortion of lower symmetry was looked for, except any that an order of spins or orbitals brings, so the crystal may be unstable against one.", "The values with spin–orbit coupling rest on a further run, with no atom moved. All the others leave it out. In our tests on six compounds, our DFT code and VASP differed by 0.01 eV per atom on average in the coupling's effect on the formation energy.", "The hull is built from a list of measured and predicted phases of these elements, in the same method. Most of those were relaxed by a learned potential and then loosely by DFT, which in a few left the potential's cell as it was.", "In our tests the cohesive energies of 22 transition metals missed by 0.4 eV per atom on average, and a compound carries its elements' errors in proportion.", "The states at the Fermi level are averaged over about 0.1 eV.", "A label such as Au1 counts that element's sites, in the structure's order.", "The formation energy is relative to fcc Pd (ferromagnetic in r²SCAN, unlike the real metal; the moments lower that metal by about 10 meV per Pd atom), fcc Pt and fcc Au.", "Our list of phases has no other structure of this formula, so none was compared."], "values": {"formation_energy_eV_per_atom": -0.008, "energy_above_hull_meV_per_atom": 69, "cohesive_energy_eV_per_atom": 4.27, "band_gap_eV": 0.0, "states_at_fermi_level_per_eV_per_atom": 0.92, "unenhanced_sommerfeld_coefficient_mJ_per_K2_per_mol_of_atoms": 2.17, "density_g_per_cm3": 17.6, "volume_Å3_per_atom": 16.09, "magnetic_order": "none", "formation_energy_with_spin_orbit_eV_per_atom": -0.02, "band_gap_with_spin_orbit_eV": 0.0, "states_at_fermi_level_with_spin_orbit_per_eV_per_atom": 0.88, "dimensions_of_bonding": 3, "is_polar": false, "nearest_neighbours_Å": {"Pt–Pt": 2.73, "Pd–Au": 2.76, "Au–Au": 2.82}, "neighbours": {"Pd": "4 Au (1 at 2.76, 2 at 2.84 and 1 at 2.85 Å), 4 Pt (2 at 2.80 and 2 at 2.81 Å) and 4 Pd (2 at 2.82 and 2 at 2.85 Å) [cuboctahedron]", "Pt": "3 Pt (1 at 2.73 and 2 at 2.82 Å), 4 Pd (2 at 2.80 and 2 at 2.81 Å) and 5 Au (2 at 2.84, 2 at 2.86 and 1 at 2.93 Å) [cuboctahedron]", "Au1": "6 Au (2 at 2.82 and 4 at 2.88 Å), 4 Pt at 2.84 Å and 2 Pd at 2.85 Å [cuboctahedron]", "Au2": "3 Pd (1 at 2.76 and 2 at 2.84 Å), 6 Au (2 at 2.82, 2 at 2.87 and 2 at 2.88 Å) and 3 Pt (2 at 2.86 and 1 at 2.93 Å) [cuboctahedron]"}, "lowest_mixture_of_other_formulas": [{"formula": "Pd4Au7", "space_group": "P-1", "share_of_atoms": 0.524, "formation_energy_eV_per_atom": -0.107, "structure_is_by_analogy": true}, {"formula": "Pt", "share_of_atoms": 0.286}, {"formula": "PdAu", "space_group": "I4_1/amd", "share_of_atoms": 0.191, "formation_energy_eV_per_atom": -0.111, "structure_is_from": "our own calculations"}], "energy_above_that_mixture_meV_per_atom": 69}, "structure": {"cell": {"a": 12.452, "b": 2.819, "c": 6.928, "beta": 112.11}, "sites": [["Pd", "4i", 0.1426, 0, 0.4319], ["Pt", "4i", 0.4329, 0, 0.2922], ["Au", "2a", 0, 0, 0], ["Au", "4i", 0.2824, 0, 0.8499]], "relaxed_in": "r²SCAN", "before_relaxation": {"source": "a calculated one from the Alexandria database", "space_group": "C2/m", "cell": {"a": 12.49, "b": 2.848, "c": 7.016, "beta": 111.88}, "sites": [["Pd", "4i", 0.1424, 0, 0.432], ["Pt", "4i", 0.4333, 0, 0.2923], ["Au", "2a", 0, 0, 0], ["Au", "4i", 0.282, 0, 0.8495]]}}, "notes_on_the_results": {"notes": ["No lower state came from starting with parallel or opposed spins."]}, "run_times": {"relaxation_and_ground_state": ["The learned potential PET-MAD, first guess at the structure, which DFT may not use (7 atoms): 16 s on 4 vCPUs (AMD EPYC).", "Our DFT code, r²SCAN single point, 11 runs (7 atoms): from 18 s (300 k-points, light settings) to 45 s (300 k-points, spin-polarised, light settings) on 4 vCPUs (Intel Xeon), summing to 5.8 min.", "Our DFT code, r²SCAN single point, 7 runs: from 16 s (7 atoms, 875 k-points) to 45 s (14 atoms, 240 k-points, spin-polarised, light settings) on 16 vCPUs, summing to 3.5 min.", "Our DFT code, r²SCAN relaxation, 2 runs (7 atoms): 13 s (400 k-points, 6 steps) and 29 s (875 k-points, 4 steps) on 16 vCPUs.", "Our DFT code, r²SCAN single point with band energies (7 atoms, 450 k-points, bands at 514 k-points): 11 s on 16 vCPUs (AMD EPYC).", "Our DFT code, r²SCAN single point with density of states (7 atoms, 200 k-points, 1,600-point k-mesh for the density of states): 18 s on 16 vCPUs (Intel Xeon).", "Our DFT code, r²SCAN+SOC single point with density of states (7 atoms, 200 k-points, 1,600-point k-mesh for the density of states): 33 s on 16 vCPUs (AMD EPYC).", "Together these used 1.8 vCPU-hours."]}}